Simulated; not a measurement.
{"material": "AlN with Ca on 8.33% of the cation sites and Hf on 8.33% of the cation sites, as a (0001) film at +1% biaxial strain", "wanted": "its permittivity, stiffness and piezoelectric constants", "series": ["AlN with 4 X on cation sites and 4 Hf on cation sites, in a cell of 48 formula units, as a film at +1% strain: the element X changes", "AlN with 4 Ca on cation sites and 4 X on cation sites, in a cell of 48 formula units, as a film at +1% strain: the element X changes", "AlN with 4 Ca on cation sites and 4 Hf on cation sites, in a cell of 48 formula units, as a film: the strain changes", "AlN with n Ca on cation sites and n Hf on cation sites, in a cell of 48 formula units, as a film at +1% strain: the number n changes"], "method": "Plane-wave PAW DFT in our DFT code, at 0 K, in a neutral periodic cell of 48 formula units, Al40Ca4Hf4N48, with a smooth cutoff centred at 570 eV (510 in HSE06). Structures were searched with the learned potential PET-MAD, and relaxed on the forces of r²SCAN+rVV10. The cations are in one fixed quasi-random arrangement. The film is a bulk cell with no surfaces, whose plane is held at this strain from the same composition's stress-free wurtzite phase (positive is tensile). Its height is free. Values in r²SCAN, PBEsol and LDA are each relaxed again in that functional, on its own lattice. Gaps are between the last filled and the first empty level on four k-points that include Γ, after a search for lower electronic states, and HSE06's are on the r²SCAN+rVV10 structures. Optical permittivities and Born charges are by perturbation theory, on k-points that our DFT code refines. The ions' harmonic response, the stiffness and the Berry phases are by finite differences on the k-point (¼, ¼, ¼).", "definitions": "Permittivities are relative and at fixed strain, stiffnesses are at fixed field, and piezoelectric constants are the proper ones. All are those of one domain, with no part from moving walls, hopping defects or a change of phase. Axis 3 is c, from a cation to the anion that it bonds along c, and the tensors are averaged about it. d33f = e33/C33 and e31f = e31 − e33·C13/C33 are a clamped film's, kt² = e33²/(e33² + ε₀·ε33·C33), and the sound speed is the longitudinal one at open circuit. Stiffnesses are the slopes of the stress in the strained state, and C13 is that of σ3. The effective polar frequency is that at which one vibration with all the Born charges' strength would give the ions' part of the permittivity. The shifts are means along axis 3, for a field or a strain along it, and linearity is tested only there. Coordinations are Hoppe's effective ones.", "known_errors": ["Mean errors of r²SCAN+rVV10 against measurements at room temperature, with marks that were set beforehand: undoped wurtzites' stiffness, 5% on 15 values (mark 10%); undoped wurtzites' piezoelectric constants, 17% on 6 values (mark 20%); undoped wurtzites' static permittivity, 8% on 5 values (mark 15%); AlScN's stiffness, 5% on 14 values (mark 10%) and 8% on 6 changes with doping (mark 50%); AlScN's piezoelectric constants e, 10% on 11 values (mark 20%) and 22% on 2 changes with doping (mark 50%); AlScN's piezoelectric constants d, 13% on 7 values (mark 30%); d33 in wurtzite alloys other than AlScN, 57% on 4 values (mark 30%), which misses; their gain in d33, 37% on 6 changes with doping (mark 50%); AlN alloys' coupling, 36% on 7 values (mark 30%) and 65% on 2 changes with doping (mark 50%), which misses; AlN alloys' sound speed, 6% on 5 values (mark 7%) and 20% on 3 changes with doping (mark 50%); AlN alloys' static permittivity, 19% on 8 values (mark 20%); wurtzites' optical permittivity, 12% on 11 values (mark 10%) and 37% on 5 changes with doping (mark 50%), which misses.", "For AlN and its alloys alone, the sizes were off by these amounts: static permittivity −35 to +15% (9 values); constants e −13 to +24% (14 values); constants d −22 to +28% (9 values); coupling −4 to +94% (7 values); stiffness −16 to +14% (19 values); optical permittivity −6 to −3% (3 values).", "Most alloys' measured values are films' or resonators', and laboratories differ by up to about half, so that error may not all be the method's. Strained films, GaN's piezoelectric constants and hosts other than AlN, GaN and ZnO weren't checked against measurements.", "Against denser k-meshes, in three alloys, the semilocal permittivities, stiffnesses and e33 moved by 0.2% at most, and the shears' e by under 2%.", "In 8 polar cells VASP, along our DFT code's patterns of shifts, differed on average by 12.6% in the ions' part of ε33, 1.2% in e33 and 0.3% in C33.", "In 12 nitride alloys, the standard deviation between two or three quasi-random arrangements was 0 to 8% in e33, 1 to 12% in d33f and 0 to 5% in ε33."], "phases": {"wurtzite": {"static_permittivity_33": {"r²SCAN+rVV10": 11.25, "r²SCAN": 11.28, "PBEsol": 12.12, "LDA": 11.84}, "static_permittivity_11": {"r²SCAN+rVV10": 8.88, "r²SCAN": 8.91, "PBEsol": 9.43, "LDA": 9.22}, "optical_permittivity_33": {"r²SCAN+rVV10": 4.84, "r²SCAN": 4.82, "PBEsol": 5.31, "LDA": 5.22}, "optical_permittivity_11": {"r²SCAN+rVV10": 4.62, "r²SCAN": 4.6, "PBEsol": 5.03, "LDA": 4.96}, "e33_C_per_m2": {"r²SCAN+rVV10": 1.97, "r²SCAN": 1.91, "PBEsol": 2.1, "LDA": 2.19}, "e31_C_per_m2": {"r²SCAN+rVV10": -0.6, "r²SCAN": -0.57, "PBEsol": -0.64, "LDA": -0.67}, "e15_C_per_m2": {"r²SCAN+rVV10": -0.27, "r²SCAN": -0.26, "PBEsol": -0.29, "LDA": -0.31}, "d33f_pm_per_V": {"r²SCAN+rVV10": 7.41, "r²SCAN": 7.17, "PBEsol": 8.7, "LDA": 8.74}, "e31f_C_per_m2": {"r²SCAN+rVV10": -1.46, "r²SCAN": -1.38, "PBEsol": -1.63, "LDA": -1.73}, "thickness_coupling_kt2_percent": {"r²SCAN+rVV10": 12.8, "r²SCAN": 12.1, "PBEsol": 14.5, "LDA": 15.4}, "C33_GPa": {"r²SCAN+rVV10": 266, "r²SCAN": 267, "PBEsol": 241, "LDA": 251}, "C11_GPa": {"r²SCAN+rVV10": 319, "r²SCAN": 317, "PBEsol": 298, "LDA": 313}, "C12_GPa": {"r²SCAN+rVV10": 129, "r²SCAN": 126, "PBEsol": 126, "LDA": 134}, "C13_GPa": {"r²SCAN+rVV10": 116, "r²SCAN": 113, "PBEsol": 114, "LDA": 121}, "C44_GPa": {"r²SCAN+rVV10": 106, "r²SCAN": 106, "PBEsol": 98, "LDA": 102}, "sound_speed_along_c_km_per_s": {"r²SCAN+rVV10": 8.73, "r²SCAN": 8.73, "PBEsol": 8.41, "LDA": 8.51}, "gap_eV": {"r²SCAN+rVV10": 2.9, "r²SCAN": 2.93, "PBEsol": 2.5, "LDA": 2.48, "HSE06": 3.71}, "lattice_constants_A": {"r²SCAN+rVV10": [3.235, 5.002], "r²SCAN": [3.239, 5.011], "PBEsol": [3.243, 4.999], "LDA": [3.217, 4.954]}, "what_explains_them_in_r²SCAN+rVV10": {"c_over_a": 1.546, "mean_u": 0.3903, "least_and_most_buckling_of_a_column_A": [0.22, 0.65], "volume_per_cation_site_A3": 22.66, "density_g_per_cm3": 4.008, "by_element": {"Al": {"coordination": 3.9, "bond_A": 1.909, "bader_charge_e": 2.49, "born_charge_11_33_e": [2.58, 2.73], "shift_against_N_pm_per_MV_per_cm": 0.26, "shift_against_N_pm_per_percent_of_strain": 1.0}, "Ca": {"coordination": 4.0, "bond_A": 2.261, "bader_charge_e": 1.44, "born_charge_11_33_e": [2.14, 2.32], "shift_against_N_pm_per_MV_per_cm": 0.34, "shift_against_N_pm_per_percent_of_strain": 2.45}, "Hf": {"coordination": 4.1, "bond_A": 2.059, "bader_charge_e": 2.34, "born_charge_11_33_e": [3.54, 4.13], "shift_against_N_pm_per_MV_per_cm": 0.39, "shift_against_N_pm_per_percent_of_strain": 1.87}, "N": {"coordination": 3.7, "bond_A": 1.926, "bader_charge_e": -2.39, "born_charge_11_33_e": [-2.62, -2.81]}}, "mean_stress_in_the_plane_GPa": 3.6, "effective_polar_frequency_11_33_per_cm": [605, 528], "ions'_part_of_the_permittivity_33": {"linear": 6.42, "between fields of ±1 MV/cm": 6.42}, "with_the_ions_clamped": {"e33_C_per_m2": -0.41, "C33_GPa": 405}, "ions'_part_of_e33_C_per_m2": {"linear": 2.38, "between strains of ±0.5%": 2.38}}}}, "changes": {"from": "AlN with Ca on 8.33% of the cation sites and Hf on 8.33% of the cation sites, as a (0001) film at 0% biaxial strain", "the wurtzite phase's static permittivity along c": {"r²SCAN+rVV10": 0.31, "r²SCAN": 0.3, "PBEsol": 0.38, "LDA": 0.38, "methods_agree_on_the_sign": "yes"}, "the wurtzite phase's e33, in C/m²": {"r²SCAN+rVV10": 0.24, "r²SCAN": 0.24, "PBEsol": 0.27, "LDA": 0.28, "methods_agree_on_the_sign": "yes"}, "the wurtzite phase's d33 with its plane clamped, in pm/V": {"r²SCAN+rVV10": 1.45, "r²SCAN": 1.4, "PBEsol": 1.81, "LDA": 1.82, "methods_agree_on_the_sign": "yes"}, "the wurtzite phase's thickness coupling kt², in %": {"r²SCAN+rVV10": 3.2, "r²SCAN": 3.1, "PBEsol": 3.7, "LDA": 3.9, "methods_agree_on_the_sign": "yes"}, "the wurtzite phase's C33, in GPa": {"r²SCAN+rVV10": -24, "r²SCAN": -23, "PBEsol": -24, "LDA": -25, "methods_agree_on_the_sign": "yes"}}, "r²SCAN+rVV10_structure_of_the_wurtzite_phase": {"cell_A": [[9.705, 0.0, 0.0], [0.0, 11.206, 0.0], [0.0, 0.0, 10.003]], "fractional_positions": {"Al": "0.0010 0.9991 0.9995; 0.1637 0.2465 0.9966; 0.0005 0.1620 0.2497; 0.1596 0.4063 0.2499; 0.9964 0.9987 0.5024; 0.1595 0.2508 0.5016; 0.9972 0.1656 0.7493; 0.1609 0.4086 0.7505; 0.0073 0.5029 0.9944; 0.1577 0.7554 0.0027; 0.0014 0.6717 0.2558; 0.1580 0.9242 0.2509; 0.9948 0.5009 0.5088; 0.1538 0.7576 0.5042; 0.9978 0.6688 0.7499; 0.1593 0.9197 0.7550; 0.3294 0.9974 0.9976; 0.5005 0.2533 0.0045; 0.3304 0.1732 0.2453; 0.5042 0.4034 0.2491; 0.5029 0.2449 0.4967; 0.3318 0.1572 0.7537; 0.3290 0.4912 0.0145; 0.4979 0.7516 0.9992; 0.5061 0.9282 0.2567; 0.5103 0.7559 0.5071; 0.4971 0.9160 0.7519; 0.8323 0.2513 0.9917; 0.6683 0.1594 0.2557; 0.6726 0.9968 0.5057; 0.8343 0.2463 0.5042; 0.6654 0.1659 0.7443; 0.8385 0.4189 0.7545; 0.6638 0.5001 0.9961; 0.8443 0.7513 0.9953; 0.8370 0.9239 0.2566; 0.6772 0.5011 0.5096; 0.8377 0.7528 0.5074; 0.6767 0.6724 0.7518; 0.8417 0.9150 0.7497", "Ca": "0.3317 0.0086 0.4925; 0.5045 0.4035 0.7481; 0.3299 0.6681 0.7554; 0.6680 0.0034 0.9843", "Hf": "0.3270 0.6722 0.2311; 0.3288 0.4910 0.4815; 0.8397 0.4129 0.2420; 0.6717 0.6738 0.2448", "N": "0.9972 0.0038 0.1906; 0.1588 0.2481 0.1866; 0.9975 0.1648 0.4416; 0.1393 0.4111 0.4364; 0.9985 0.0053 0.6920; 0.1626 0.2446 0.6946; 0.9970 0.1662 0.9408; 0.1675 0.4137 0.9450; 0.0136 0.5091 0.1875; 0.1504 0.7614 0.1931; 0.9958 0.6622 0.4445; 0.1397 0.9089 0.4333; 0.0014 0.4992 0.6990; 0.1405 0.7639 0.6890; 0.0041 0.6638 0.9419; 0.1635 0.9173 0.9496; 0.3317 0.0034 0.2010; 0.5059 0.2426 0.1949; 0.3285 0.2063 0.4274; 0.5235 0.4127 0.4442; 0.3263 0.9941 0.7168; 0.4950 0.2149 0.6774; 0.3335 0.1684 0.9485; 0.4949 0.4210 0.9750; 0.3309 0.4832 0.2163; 0.5022 0.7669 0.1909; 0.3328 0.6784 0.4463; 0.5246 0.9079 0.4405; 0.3089 0.4833 0.6743; 0.5259 0.7582 0.6906; 0.3275 0.6603 0.9959; 0.4748 0.9021 0.9384; 0.6722 0.0001 0.2105; 0.8334 0.2384 0.1876; 0.6722 0.1647 0.4457; 0.8352 0.4148 0.4466; 0.6732 0.9984 0.7032; 0.8345 0.2539 0.6932; 0.6637 0.1999 0.9281; 0.8380 0.4214 0.9534; 0.6603 0.4968 0.1908; 0.8475 0.7581 0.1905; 0.6734 0.6644 0.4472; 0.8354 0.9147 0.4483; 0.6931 0.5131 0.6948; 0.8374 0.7511 0.6951; 0.6691 0.6683 0.9537; 0.8609 0.9040 0.9344"}}, "run_times": ["one phase's search with PET-MAD, and its r²SCAN+rVV10 relaxations in our DFT code, 2 runs (96 atoms): 186 to 216 s each on 8 vCPUs (AMD EPYC).", "one phase's r²SCAN+rVV10 relaxations in our DFT code as a clamped film, with starts and steps from PET-MAD (96 atoms): 188 s on 8 vCPUs (Intel Xeon).", "r²SCAN+rVV10 relaxations and responses to fields and strains, for 1 phase, in our DFT code (96 atoms): 1,193 s on 16 vCPUs (Intel Xeon).", "the phases relaxed again in r²SCAN, in our DFT code, with steps from PET-MAD (96 atoms): 121 s on 8 vCPUs (Intel Xeon).", "r²SCAN relaxations and responses to fields and strains, for 1 phase, in our DFT code (96 atoms): 711 s on 16 vCPUs (Intel Xeon).", "the phases relaxed again in PBEsol, in our DFT code, with steps from PET-MAD (96 atoms): 67 s on 8 vCPUs (AMD EPYC).", "PBEsol relaxations and responses to fields and strains, for 1 phase, in our DFT code (96 atoms): 347 s on 16 vCPUs (AMD EPYC).", "the phases relaxed again in LDA, in our DFT code, with steps from PET-MAD (96 atoms): 69 s on 8 vCPUs (Intel Xeon).", "LDA relaxations and responses to fields and strains, for 1 phase, in our DFT code (96 atoms): 263 s on 16 vCPUs (AMD EPYC).", "HSE06 single points in our DFT code, with a search for lower electronic states (96 atoms): 331 s on 16 vCPUs (Intel Xeon)."]}